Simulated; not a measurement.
{"formula": "VOF", "space_group": "P2_1/c", "property": "refractive index and optical absorption", "method": {"name": "r²SCAN+U by independent particles, moved to HSE06's gap, without excitons, local fields, phonons or spin–orbit coupling", "program": "dft", "known_error": "We have no test on magnets, and in our tests on 54 other crystals with direct gaps over 1.2 eV, it missed the refractive index measured below the gap by 3% on average."}, "notes": ["HSE06 can hold up moments and open a false gap in a compound that is really a metal, as many with one d electron or a mixed valence are.", "The onsets share the error of HSE06's gap. In our tests on seven magnetic oxides of Ti or V, HSE06's gap was 0.9 to 2.2 eV wider than the measured one.", "Coordinates of k are in the reciprocal axes of the conventional cell.", "The remaining notes are on the crystal's structure and ground state.", "In our tests on oxides, the gap in r²SCAN with a U missed measured ones by 0.5 eV on average, and was about as often too wide as too narrow.", "r²SCAN+U can choose the wrong magnetic order, or give one to a crystal that really has none."], "caution": "Some of these results are doubtful; see the notes after them.", "values": {"refractive_index_at_long_wavelengths": 2.13, "electronic_permittivity": 4.53, "refractive_index_at_589_nm": 2.39, "refractive_index_at_589_nm_by_polarisation": {"at 12° from a": 2.09, "at 15° from c": 2.45, "along b": 2.59}, "birefringence_at_long_wavelengths": 0.241, "birefringence_at_589_nm": 0.501, "abbe_number": null, "onset_of_direct_absorption_at_1_per_μm_eV": 2.52, "onset_above_band_gap_eV": 0.1, "onset_of_direct_absorption_at_10_per_μm_eV": 2.57, "direct_absorption_at_589_nm_per_μm": 0, "efficiency_of_an_ideal_solar_cell_0.5_μm_thick_by_direct_absorption_percent": 11.6}, "structure": {"cell": {"a": 5.11, "b": 4.605, "c": 5.588, "beta": 92.47}, "sites": [["V", "4e", 0.2222, 0.0182, 0.3405], ["O", "4e", 0.0806, 0.2214, 0.6184], ["F", "4e", 0.4191, 0.732, 0.1092]], "relaxed_in": "r²SCAN+U (U = 1 eV on V)", "starting_structure": "a calculated one from the Materials Project"}, "ground_state": {"method": "r²SCAN+U", "program": "dft", "energy_above_hull_meV_per_atom": 39, "magnetic_order": "ferromagnetic", "kind_of_order_is_decided_in_this_method": false}, "notes_on_the_results": {"notes": ["Every transition is moved up by 1.66 eV, which makes the least direct gap 2.51 eV, as in HSE06. The band gap in HSE06 is 2.42 eV, and without phonons nothing is absorbed between the two.", "The transition across r²SCAN+U's least direct gap, at a point near k = (0.26, 0, 0.23), is forbidden or nearly so: its Kane energy 2|p|²/m is under 0.01 eV. No transition at that point up to 3.0 eV higher has a mean Kane energy of 1 eV. But absorption is strong just above that gap, so the transition across the least direct gap doesn't describe the edge.", "The polarisations' onsets lie close together: their spread, from where one reaches 1 per μm to where all do, is 0.05 eV.", "Up to 10 eV, the mean ε₂, smoothed by 0.1 eV, has peaks of 5.3 at 2.7 eV, 3.4 at 5.7 eV, 2.4 at 7.1 eV and 4.7 at 9.1 eV.", "The mean index rises by 0.9379 from 656 to 486 nm, for an Abbe number of 1.5, which doesn't count, since the crystal absorbs at or near those wavelengths.", "Sunlight (AM1.5G) offers 7.2 mA/cm² above the band gap of 2.42 eV, of which a film 500 nm thick on a mirror, with no reflection at its front, absorbs 5.9 by direct transitions. With only the radiative loss of a perfect absorber with that gap, a film's efficiency would be 11.6%. That is as uncertain as the absorption near the edge.", "The shift exceeds the gap that it corrects, so the strength of the absorption near the edge is uncertain. Where that absorption is strong, the index is uncertain too, even at long wavelengths. In a magnet one shift for all transitions is crude, and those within an ion's own shell, which colour many such crystals, are missing.", "The remaining notes are on the crystal's structure and ground state.", "The crystal lies 39 meV per atom above another structure of this formula, one from our own calculations in space group Pmn2_1.", "The magnetic order is undecided, since the lowest states are too close to rank with confidence.", "The gap depends on the order: in r²SCAN+U and on the same k-points, another state, with opposed spins and no net moment, has a gap that is 0.08 eV wider."]}, "run_times": {"this_property": ["HSE06 single point with band energies, 2 runs (12 atoms, 54 k-points, spin-polarised): 28 s (bands at 10 k-points) and 35 s (bands at 1 k-point) on 16 vCPUs.", "r²SCAN+U single point with independent-particle optics (12 atoms, 300 k-points, 150-point k-mesh for the optics, 108 bands, k·p interpolation between the k-points, spin-polarised): 76 s on 16 vCPUs (Intel Xeon).", "r²SCAN+U single point with independent-particle optics (12 atoms, 300 k-points, 1 k-point for the optics, 36 empty bands, spin-polarised): 46 s on 16 vCPUs (Intel Xeon).", "Together these used 49 vCPU-minutes."]}}